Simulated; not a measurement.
{"formula": "CoAlSi", "space_group": "P2_1/m", "property": "vacancy", "of": {"defect": "Al vacancy", "charge": 0}, "method": {"name": "r²SCAN supercell, relaxed in a fixed cell", "program": "dft", "known_error": "In 25 pure metals the vacancy's energy was 0.3 eV from the measured one on average and up to 1.1 eV off; no alloy or metallic compound was checked, and of magnetic compounds only two oxides, whose O vacancies were 0.3 and 0.9 eV too high."}, "notes": ["It is in a supercell of 72 atoms that repeats every 9.5 Å.", "In the compound the chemical potential of Al is at most its element's, and wherever it is lower, the vacancy costs less by as much.", "The remaining notes are on the crystal's structure and ground state.", "r²SCAN puts the magnetic metals Cr, Fe and Co too low in energy beside many of their compounds, so one that has been made can seem unstable, most of all where that element is among its competing phases."], "structure": {"cell": {"a": 4.54, "b": 3.862, "c": 4.836, "beta": 108.68}, "sites": [["Co", "2e", 0.1217, 0.25, 0.3876], ["Al", "2e", 0.1496, 0.25, 0.8988], ["Si", "2e", 0.6208, 0.25, 0.399]], "relaxed_in": "r²SCAN", "starting_structure": "a calculated one from the Alexandria database"}, "values": {"formation_energy_with_its_atom_put_in_its_element_eV": 1.99, "the_same_with_no_atom_moved_eV": 2.29, "element_as": "fcc Al (space group Fm-3m)", "change_of_net_moment_muB": 0.0}, "ground_state": {"method": "r²SCAN", "program": "dft", "energy_above_hull_meV_per_atom": 67, "magnetic_order": "none"}, "notes_on_the_results": {"notes": ["Relaxing moves the nearest atoms: 4 Co by 0.04 to 0.16 Å outwards; 4 Si by between 0.12 Å inwards and 0.03 Å outwards; 2 Al by 0.27 Å inwards.", "A learned potential (PET-OMat) gave DFT its first guess, and found no other low minimum by pushing the atoms around this vacancy."]}, "run_times": {"this_property": ["The learned potential PET-OMat, relaxations of a supercell with a vacancy (71 atoms, 1 defect position): 37 s on 16 vCPUs (AMD EPYC).", "r²SCAN relaxation in a fixed cell, 2 runs (18 k-points, 5 steps): 45 s (72 atoms) and 55 s (71 atoms) on 16 vCPUs (AMD EPYC).", "r²SCAN single point, 5 runs: from 30 s (6 atoms, 2,160 k-points) to 2.5 min (71 atoms, 180 k-points) on 16 vCPUs (AMD EPYC), summing to 6.0 min.", "r²SCAN single point (6 atoms, 216 k-points): 6 s on 4 vCPUs (AMD EPYC).", "Together these used 2.2 vCPU-hours.", "Its runs, timed or not, include those on the perfect crystal, but not any shared ones behind its element's energy."]}}